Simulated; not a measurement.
{"formula": "Rb4CuSi2O7", "space_group": "P-1", "property": "phonon spectrum", "method": {"name": "harmonic phonons by finite displacements in r²SCAN", "program": "The DFT code for the forces and phonopy 4.13 for the interpolation, with our own scripts for the force constants and sums", "known_error": "In our tests of r²SCAN on magnetic insulators, mostly with a U, the highest optical frequency at Γ, without any longitudinal shift, was typically 1% from the measured one and at worst 35% (17 crystals), and the entropy, which lacks the spins' part, up to 22% too low (4)."}, "notes": ["The force constants are from frozen waves at 8 distinct wavevectors, on a superlattice that is at least 12 Å across.", "The LO–TO splitting is from Born charges and ε∞ found by perturbation theory with PBEsol+U, on the crystal as relaxed in PBEsol+U, with a U of 7 eV on Cu, so the longitudinal modes and the highest frequency are less sure than the rest.", "The optical frequencies at Γ are without the shift of the longitudinal modes.", "The sums over the modes are given whether or not the crystal survives to each temperature, and leave out anharmonicity, thermal expansion and the spins' part.", "An instability between the calculated wavevectors could be missed, as could a weak one to a uniform strain.", "The Debye temperature is that of a Debye spectrum with the same mean frequency, and can lie far from the usual one, which rests on the sound waves.", "The dispersion's lines are in the reciprocal axes of the conventional cell, and run from Γ up to the wave that doubles the primitive cell. A point with * is interpolated, which is least sure for the lowest branches, and can make a real mode imaginary. At ζ = 0 the longitudinal modes have their shift for that direction.", "Wavevectors q are in the reciprocal axes of the conventional cell.", "The remaining notes are on the crystal's structure and ground state.", "r²SCAN can choose the wrong magnetic order, or give one to a crystal that really has none."], "caution": "The crystal's structure or ground state is in some doubt; see the notes after the results.", "structure": {"cell": {"a": 6.279, "b": 7.131, "c": 7.156, "alpha": 114.57, "beta": 100.43, "gamma": 107.86}, "sites": [["Rb", "2i", 0.1804, 0.4204, 0.7791], ["Rb", "2i", 0.4357, 0.9567, 0.7235], ["Cu", "1a", 0, 0, 0], ["Si", "2i", 0.2825, 0.4202, 0.275], ["O", "1h", 0.5, 0.5, 0.5], ["O", "2i", 0.0245, 0.2599, 0.267], ["O", "2i", 0.2957, 0.6415, 0.2628], ["O", "2i", 0.3133, 0.2296, 0.0638]], "relaxed_in": "r²SCAN", "starting_structure": "a calculated one from the Materials Project"}, "values": {"has_imaginary_modes": false, "highest_frequency_cm-1": 1058, "optical_frequencies_at_gamma_cm-1": [58, 63, 73, 77, 82, 82, 89, 90, 97, 106, 110, 116, 126, 130, 149, 170, 181, 199, 237, 274, 306, 319, 325, 353, 371, 452, 457, 459, 498, 508, 538, 626, 815, 842, 856, 876, 996, 1006, 1013], "highest_longitudinal_frequency_at_gamma_cm-1": 1058, "frequencies_at_zone_boundary_cm-1": {"q = (0, 1/2, 0)": [34, 51, 56, 61, 68, 73, 75, 84, 89, 91, 96, 99, 112, 112, 120, 126, 131, 155, 157, 161, 247, 252, 253, 274, 310, 326, 342, 419, 432, 452, 474, 496, 538, 565, 613, 824, 840, 859, 874, 1000, 1017, 1050], "q = (0, 1/2, 1/2)": [38, 47, 52, 62, 72, 78, 80, 81, 82, 86, 96, 98, 101, 103, 119, 129, 134, 155, 165, 181, 202, 241, 280, 301, 315, 325, 350, 373, 454, 458, 469, 498, 523, 535, 627, 815, 843, 859, 876, 1005, 1024, 1033], "q = (1/2, 0, 0)": [39, 56, 59, 66, 69, 75, 76, 81, 83, 86, 97, 97, 105, 107, 128, 129, 129, 155, 161, 166, 236, 254, 257, 277, 306, 311, 349, 421, 436, 458, 487, 494, 520, 567, 617, 822, 848, 860, 883, 1003, 1004, 1036], "q = (1/2, 1/2, 1/2)": [39, 57, 59, 65, 66, 70, 78, 81, 86, 89, 96, 97, 102, 114, 125, 127, 132, 157, 158, 163, 233, 252, 252, 269, 316, 318, 351, 419, 432, 456, 486, 497, 506, 564, 618, 823, 851, 860, 877, 1003, 1009, 1031], "q = (1/2, 0, 1/2)": [42, 53, 56, 57, 67, 68, 78, 78, 88, 94, 96, 100, 107, 118, 120, 124, 130, 143, 183, 185, 200, 236, 273, 313, 316, 320, 347, 372, 451, 454, 461, 506, 530, 534, 630, 814, 839, 880, 882, 994, 1014, 1018], "q = (1/2, 1/2, 0)": [42, 48, 55, 63, 64, 72, 78, 82, 82, 91, 94, 97, 103, 114, 123, 127, 136, 145, 168, 183, 203, 240, 287, 296, 313, 326, 349, 372, 454, 464, 469, 505, 519, 534, 625, 814, 841, 872, 881, 1005, 1011, 1026], "q = (0, 0, 1/2)": [43, 49, 51, 62, 75, 78, 79, 79, 85, 96, 97, 100, 101, 111, 127, 130, 134, 156, 162, 164, 237, 250, 252, 272, 308, 314, 343, 423, 432, 465, 488, 495, 516, 566, 619, 831, 843, 864, 874, 1003, 1006, 1045]}, "dispersion_cm-1": {"(ζ, 0, 0)": {"ζ = 0": [0, 0, 0, 58, 65, 73, 77, 82, 82, 90, 90, 97, 106, 110, 116, 127, 146, 149, 181, 183, 200, 237, 273, 306, 322, 328, 353, 371, 457, 457, 465, 499, 538, 543, 626, 820, 842, 871, 876, 998, 1006, 1042], "ζ = 1/4*": [28, 37, 53, 61, 70, 75, 77, 81, 83, 89, 90, 95, 100, 115, 119, 128, 136, 150, 172, 175, 213, 247, 274, 293, 307, 319, 350, 397, 450, 460, 474, 494, 529, 557, 622, 821, 845, 865, 881, 1000, 1006, 1039], "ζ = 1/2": [39, 56, 59, 66, 69, 75, 76, 81, 83, 86, 97, 97, 105, 107, 128, 129, 129, 155, 161, 166, 236, 254, 257, 277, 306, 311, 349, 421, 436, 458, 487, 494, 520, 567, 617, 822, 848, 860, 883, 1003, 1004, 1036]}, "(0, ζ, 0)": {"ζ = 0": [0, 0, 0, 58, 67, 73, 77, 82, 83, 90, 91, 97, 106, 115, 116, 130, 138, 149, 170, 181, 203, 237, 273, 306, 324, 329, 353, 371, 456, 457, 459, 504, 538, 548, 626, 820, 842, 856, 876, 1006, 1012, 1046], "ζ = 1/4*": [20, 31, 55, 60, 67, 76, 80, 83, 87, 90, 95, 97, 104, 112, 114, 127, 129, 153, 161, 180, 211, 245, 274, 297, 309, 325, 345, 396, 448, 454, 465, 501, 539, 555, 621, 822, 841, 858, 875, 1003, 1015, 1048], "ζ = 1/2": [34, 51, 56, 61, 68, 73, 75, 84, 89, 91, 96, 99, 112, 112, 120, 126, 131, 155, 157, 161, 247, 252, 253, 274, 310, 326, 342, 419, 432, 452, 474, 496, 538, 565, 613, 824, 840, 859, 874, 1000, 1017, 1050]}, "(0, 0, ζ)": {"ζ = 0": [0, 0, 0, 58, 68, 73, 77, 82, 82, 90, 90, 97, 106, 111, 119, 129, 144, 149, 178, 181, 199, 237, 273, 306, 324, 327, 353, 371, 457, 458, 468, 507, 537, 538, 626, 828, 842, 862, 876, 997, 1006, 1047], "ζ = 1/4*": [30, 31, 48, 60, 69, 79, 80, 84, 84, 89, 92, 97, 101, 113, 119, 129, 139, 152, 167, 177, 212, 244, 271, 292, 308, 320, 348, 397, 449, 463, 473, 503, 523, 556, 623, 829, 842, 863, 876, 1000, 1007, 1046], "ζ = 1/2": [43, 49, 51, 62, 75, 78, 79, 79, 85, 96, 97, 100, 101, 111, 127, 130, 134, 156, 162, 164, 237, 250, 252, 272, 308, 314, 343, 423, 432, 465, 488, 495, 516, 566, 619, 831, 843, 864, 874, 1003, 1006, 1045]}}, "density_of_states": {"bin_width_cm-1": 100, "percent_of_modes": [28, 20, 9, 9, 9, 6, 2, 0, 10, 1, 6]}, "mean_frequency_cm-1": 342, "mean_frequency_by_element_cm-1": {"Rb": 85, "Cu": 209, "Si": 576, "O": 442}, "debye_temperature_of_the_mean_frequency_K": 657, "widest_gap_cm-1": 184, "branch_groups": [{"branches": 26, "range_cm-1": [0, 330], "kinetic_energy_percent": {"Rb": 46, "O": 39}}, {"branches": 1, "range_cm-1": [342, 353], "kinetic_energy_percent": {"O": 57, "Cu": 24, "Si": 19}}, {"branches": 1, "range_cm-1": [371, 423], "kinetic_energy_percent": {"O": 63, "Si": 25, "Cu": 13}}, {"branches": 6, "range_cm-1": [431, 569], "kinetic_energy_percent": {"O": 78, "Si": 17}}, {"branches": 1, "range_cm-1": [613, 630], "kinetic_energy_percent": {"Si": 52, "O": 48}}, {"branches": 1, "range_cm-1": [814, 832], "kinetic_energy_percent": {"O": 87, "Si": 13}}, {"branches": 3, "range_cm-1": [839, 886], "kinetic_energy_percent": {"O": 61, "Si": 39}}, {"branches": 3, "range_cm-1": [994, 1058], "kinetic_energy_percent": {"O": 64, "Si": 36}}], "zero_point_energy_meV_per_atom": 63.7, "vibrational_free_energy_meV_per_atom": {"50 K": 63, "100 K": 59, "200 K": 43, "298 K": 19, "600 K": -90, "1000 K": -290}, "vibrational_entropy_J_per_K_mol_atoms": {"50 K": 4.0, "100 K": 10.2, "200 K": 19.9, "298 K": 27.0, "600 K": 41.8, "1000 K": 53.8}, "isochoric_heat_capacity_J_per_K_mol_atoms": {"50 K": 6.7, "100 K": 11.4, "200 K": 16.4, "298 K": 19.2, "600 K": 22.8, "1000 K": 24.1}, "isochoric_specific_heat_at_298_K_J_per_g_K": 0.468, "mean_on_site_force_constant_N_per_m": {"Rb": 42, "Cu": 237, "Si": 720, "O": 265}, "rms_displacement_along_one_axis_at_298_K_Å": {"Rb": 0.135, "Cu": 0.106, "Si": 0.1, "O": 0.133}, "rms_displacement_along_one_axis_at_0_K_Å": {"Rb": 0.052, "Cu": 0.045, "Si": 0.046, "O": 0.066}, "rms_displacement_by_axis_at_298_K_Å": {"Rb": {"a": 0.132, "b": 0.139, "c": 0.132}, "Cu": {"a": 0.105, "b": 0.113, "c": 0.116}, "Si": {"a": 0.102, "b": 0.106, "c": 0.105}, "O": {"a": 0.137, "b": 0.139, "c": 0.141}}}, "ground_state": {"method": "r²SCAN", "program": "dft", "energy_above_hull_meV_per_atom": 1, "magnetic_order": "antiferromagnetic"}, "notes_on_the_results": {"notes": ["The zone's boundary is listed only where a wave doubles the cell. The softest mode there has 60% of its kinetic energy on Rb, 27% on O and 13% on Si. O moves furthest.", "The forces are those of its calculated antiferromagnetic order at 0 K.", "The remaining notes are on the crystal's structure and ground state.", "Without a U, the gap in r²SCAN of a compound with moments on an open d shell can be several times too narrow."]}, "run_times": {"this_property": ["r²SCAN single point, 205 runs (spin-polarised): from 16 s (28 atoms, 64 k-points) to 72 s (56 atoms, 32 k-points) on 16 vCPUs (AMD EPYC), summing to 2.7 h.", "PBEsol+U single point, 3 runs (28 atoms, spin-polarised): from 10 s (24 k-points) to 22 s (80 k-points) on 16 vCPUs (AMD EPYC), summing to 42 s.", "PBEsol+U search for the lowest filling of the orbitals (28 atoms, 6 k-points, spin-polarised, light settings): 23 s on 4 vCPUs (AMD EPYC).", "PBEsol+U relaxation (28 atoms, 24 k-points, spin-polarised, 5 steps): 22 s on 16 vCPUs (AMD EPYC).", "PBEsol+U single point with band energies, 2 runs (28 atoms, 80 k-points, spin-polarised): 18 s (bands at 30 k-points) and 48 s (bands at 80 k-points) on 16 vCPUs (AMD EPYC).", "PBEsol+U DFPT permittivity and Born charges with their ground state (28 atoms, 32 k-points, further k-points of its own for the field's response, spin-polarised): 91 s on 16 vCPUs (AMD EPYC).", "phonopy, phonon spectrum and thermal properties from given force constants (14 atoms): 20 s on 4 vCPUs (Intel Xeon).", "phonopy, phonon density of states from given force constants (14 atoms): 8 s on 4 vCPUs (Intel Xeon).", "phonopy, phonon dispersion from given force constants (14 atoms): 2 s on 4 vCPUs (Intel Xeon).", "Together these used 44 vCPU-hours."]}}